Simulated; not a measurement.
{"formula": "Yb3BiRu4O14", "space_group": "R-3m", "property": "orbital make-up of the electronic states", "method": {"name": "r²SCAN, with Löwdin's projections of the states", "program": "our DFT code", "known_error": "In our tests on 61 crystals, our DFT code and VASP agreed within 0.05 eV on a centre and 1 point on a share nine times in ten, but another choice of orbitals often changes a share by 10 to 60% of itself, and typically moves a centre by 0.1 eV, or by 0.3 for an early metal's d and 0.7 for a metal's p."}, "notes": ["Our DFT code projects the states on free atoms' orbitals, made orthogonal by Löwdin's method, and our own script averages over energy, so counts and shares are approximate.", "A shell's centre is the mean energy of the middle 80% of its filled states, over all its element's atoms, and its marks are the means around their 10% and 90% points. Its count includes its share of the bonds, so a formally empty shell has one too.", "What a shell has below the lowest energy that is counted, as in the 2s bands of N, O and F, is left out, so its count can be short.", "Energies are from the Fermi level, and states are counted down to −12 eV, or −17 for Bi 6s. A shell may have gaps between its marks, so its centre is a mean and needn't be a level. Weight in a distant band can pull a mark far out, and the centre too.", "Densities of states are of both spins, and are converged to about 5%, except beside narrow peaks and in dips. Those at the Fermi level are averaged over about 0.1 eV, so beside a steep edge they take in its tail.", "The rest of the states lies in shells that aren't named, such as most elements' outer s, or in no orbital, as between the atoms. Most metals' empty p shells aren't projected on, so their neighbours' counts and shares take in part of that weight.", "The d shell of Yb is wide enough to take in part of the neighbours' states, so its weight in the filled states and at the Fermi level can be too high.", "These states are calculated without spin–orbit coupling, which would split Bi 6p and Yb 4f.", "The remaining notes are on the crystal's structure and ground state.", "r²SCAN binds trivalent Yb too weakly, by about 0.6 eV for each Yb atom beyond its usual error, and divalent YbCl₂ by 0.4, in our tests against measurement. It also puts Yb's filled 4f levels too high, which narrows the gap of a compound of divalent Yb or closes it.", "The magnetic orders were compared without spin–orbit coupling, which is strong on Ru, and can change which is lowest.", "r²SCAN can give a metal moments that are too large, or that the real one lacks, and can choose the wrong order."], "caution": "The crystal's structure or ground state is in some doubt; see the notes after the results.", "structure": {"cell": {"a": 7.204, "c": 17.48}, "sites": [["Yb", "9d", 0.5, 0, 0.5], ["Bi", "3a", 0, 0, 0], ["Ru", "3b", 0, 0, 0.5], ["Ru", "9e", 0.5, 0, 0], ["O", "6c", 0, 0, 0.1297], ["O", "18h", 0.1375, 0.8625, 0.6943], ["O", "18h", 0.1398, 0.8602, 0.4447]], "relaxed_in": "r²SCAN", "starting_structure": "a guess, made by putting other elements into another crystal's structure, and relaxing or resizing it with learned potentials"}, "values": {"filled_shells": {"Yb 5d": {"electrons_per_atom": 1.0, "centre_eV": -4.9, "lower_mark_eV": -7.5, "upper_mark_eV": -2.2}, "Yb 4f": {"electrons_per_atom": 13.2, "centre_eV": -1.82, "lower_mark_eV": -2.7, "upper_mark_eV": -1.0}, "Bi 6s": {"electrons_per_atom": 1.7, "centre_eV": -9.0, "lower_mark_eV": -10.9, "upper_mark_eV": -1.9}, "Bi 6p": {"electrons_per_atom": 1.2, "centre_eV": -5.22, "lower_mark_eV": -7.2, "upper_mark_eV": -1.4}, "Ru 4d": {"electrons_per_atom": 5.8, "centre_eV": -3.84, "lower_mark_eV": -7.3, "upper_mark_eV": -0.6}, "O 2p": {"electrons_per_atom": 4.9, "centre_eV": -4.42, "lower_mark_eV": -7.0, "upper_mark_eV": -2.1}}, "states_at_the_fermi_level_per_eV_per_atom": null, "mean_states_per_eV_per_atom_in_ranges_from_the_fermi_level": {"−1.5 to 0 eV": 0.66, "−0.3 to 0 eV": 0.35, "0 to 0.3 eV": 0.57, "0 to 1.5 eV": 0.33}, "shares_at_the_fermi_level_percent": {"Yb 4f": 67, "Ru 4d": 19, "O 2p": 11, "the rest": 1}, "states_at_the_fermi_level_per_eV_per_atom_of_its_element": null}, "ground_state": {"method": "r²SCAN", "program": "our DFT code", "energy_above_hull_meV_per_atom": 3, "magnetic_order": "ferrimagnetic", "kind_of_order_is_decided_in_this_method": false}, "notes_on_the_results": {"notes": ["No value is given for the states at the Fermi level, since the states vary too steeply with energy there for an average to describe them.", "Within 1.5 eV of the Fermi level the density of states, per eV and atom and averaged over about 0.1 eV, is highest (1.72) at −1.10 eV. It stays above half of that from −1.28 to −0.88 eV. Within 1.5 eV of the Fermi level it is lowest (0.013) at the upper end of that range.", "The remaining notes are on the crystal's structure and ground state.", "The magnetic order is undecided, since the lowest states are too close to rank with confidence.", "In its magnetic order, a distortion shifts atoms by up to 0.03 Å, which is averaged out in the structure that is given.", "With an open 4f shell on Yb, the crystal may really have a gap: in our tests r²SCAN left none in NaYbS₂, to which HSE06 gave 2.2 eV."]}, "run_times": {"this_property": ["Our DFT code, r²SCAN single point with density of states (22 atoms, 6×6×6 k-mesh, 11×11×11 k-mesh for the density of states, spin-polarised): 15 min on 32 vCPUs (Intel Xeon)."]}}